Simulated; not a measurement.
{"formula": "Ca2MgSbAs", "space_group": "Cmc2_1", "property": "relaxed structure and formation energy", "method": {"name": "r²SCAN+rVV10", "program": "dft", "known_error": "On compounds with a large volume per atom in our tests, it missed measured formation enthalpies by 0.06 eV per atom and volumes by 1.7% on average. Its competing phases and elements may have used any of our builds. Put on one zero, their energies agreed within 0.13 meV per atom in nine of ten, but about one magnetic run in fifty ended in another state."}, "notes": ["A learned potential took the relaxation's first steps, and DFT finished it. No distortion of lower symmetry was looked for, except any that an order of spins or orbitals brings, so the crystal may be unstable against one.", "The values with spin–orbit coupling rest on a further run, with no atom moved. All the others leave it out.", "The hull is built from a list of measured and predicted phases of these elements, in the same method. Most of those were relaxed by a learned potential and then loosely by DFT, which in a few left the potential's cell as it was.", "A label such as Ca1 counts that element's sites, in the structure's order.", "Our list of phases has no other structure of this formula, so none was compared.", "The gap in r²SCAN+rVV10 is typically 20 to 30% too narrow, by our tests.", "With spin–orbit coupling a gap in r²SCAN+rVV10 is usually too narrow, so it needn't be nearer the real one than the gap without."], "structure": {"cell": {"a": 4.403, "b": 16.458, "c": 7.62}, "sites": [["Ca", "4a", 0, 0.0389, 0], ["Ca", "4a", 0, 0.2107, 0.368], ["Mg", "4a", 0, 0.4003, 0.1655], ["Sb", "4a", 0, 0.4319, 0.7937], ["As", "4a", 0, 0.1758, 0.7544]], "relaxed_in": "r²SCAN+rVV10", "before_relaxation": {"source": "a calculated one from the Open Quantum Materials Database", "space_group": "Cmc2_1", "cell": {"a": 4.433, "b": 16.598, "c": 7.666}, "sites": [["Ca", "4a", 0, 0.0377, 0], ["Ca", "4a", 0, 0.2105, 0.3705], ["Mg", "4a", 0, 0.4001, 0.1679], ["Sb", "4a", 0, 0.431, 0.7931], ["As", "4a", 0, 0.1763, 0.7577]]}}, "values": {"formation_energy_eV_per_atom": -1.166, "energy_above_hull_meV_per_atom": 11, "cohesive_energy_eV_per_atom": 3.59, "band_gap_eV": 1.37, "gap_is_direct": false, "least_direct_gap_eV": 1.51, "density_g_per_cm3": 3.62, "volume_Å3_per_atom": 27.61, "magnetic_order": "none", "formation_energy_with_spin_orbit_eV_per_atom": -1.166, "band_gap_with_spin_orbit_eV": 1.25, "least_direct_gap_with_spin_orbit_eV": 1.4, "dimensions_of_bonding": 3, "is_polar": true, "nearest_neighbours_Å": {"Mg–As": 2.62, "Mg–Sb": 2.88, "Ca–As": 2.93}, "neighbours": {"Ca1": "1 As at 2.93 Å and 4 Sb (2 at 3.18 and 2 at 3.23 Å)", "Ca2": "3 As (1 at 3.00 and 2 at 3.01 Å) and 2 Sb at 3.27 Å [CaAs₃, with angles of 94 and 114°]", "Mg": "2 As at 2.62 Å and 2 Sb at 2.88 and 2.93 Å [MgAs₂Sb₂ tetrahedron, angles 99 to 114°]", "Sb": "2 Mg at 2.88 and 2.93 Å and 6 Ca (2 at 3.18, 2 at 3.23 and 2 at 3.27 Å)", "As": "2 Mg at 2.62 Å (114° apart) and 4 Ca (1 at 2.93, 1 at 3.00 and 2 at 3.01 Å)"}, "shortest_distances_of_other_pairs_Å": {"Ca–Mg": 3.41, "Ca–Ca": 3.98}, "lowest_mixture_of_other_formulas": [{"formula": "CaMg2As2", "space_group": "P-3m1", "share_of_atoms": 0.467, "formation_energy_eV_per_atom": -1.136, "structure_is_from": "the Materials Project"}, {"formula": "Ca16Sb11", "space_group": "P-42_1m", "share_of_atoms": 0.36, "formation_energy_eV_per_atom": -1.224, "structure_is_from": "Alexandria"}, {"formula": "Ca5Sb2As", "space_group": "Pnma", "share_of_atoms": 0.107, "formation_energy_eV_per_atom": -1.268, "structure_is_by_analogy": true}, {"formula": "Ca2MgSb2", "space_group": "Cmc2_1", "share_of_atoms": 0.067, "formation_energy_eV_per_atom": -1.065, "structure_is_from": "OQMD"}], "energy_above_that_mixture_meV_per_atom": 11}, "notes_on_the_results": {"notes": ["Through its 1 As, Ca1 shares corners with 3 Ca (Ca–As–Ca 107 to 141°). Through its 3 As, Ca2 shares corners with 9 Ca (Ca–As–Ca 94 to 141°). That count leaves out Mg and Sb.", "The formation energy is relative to fcc Ca, hcp Mg, rhombohedral Sb and grey As.", "No moments survive from a start with parallel spins.", "The band gap is indirect, from Γ to the zone-boundary point k = (0, 1, 0). The least direct gap lies at the zone-boundary point k = (0, 1, 0). Here k is in the reciprocal axes of the conventional cell."]}, "run_times": {"relaxation_and_ground_state": ["The learned potential PET-MAD, first guess at the structure, which DFT may not use (10 atoms): 10 s on 4 vCPUs (AMD EPYC).", "r²SCAN+rVV10 single point, 3 runs (10 atoms): from 10 s (24 k-points) to 20 s (160 k-points) on 4 vCPUs (AMD EPYC), summing to 48 s.", "r²SCAN+rVV10 relaxation (10 atoms, 45 k-points, 5 steps): 22 s on 4 vCPUs (AMD EPYC).", "r²SCAN+rVV10 single point with band energies, 2 runs (10 atoms, 45 k-points): 13 s (bands at 8 k-points) and 22 s (bands at 45 k-points) on 4 vCPUs (AMD EPYC).", "r²SCAN+rVV10+SOC single point with band energies, 2 runs (10 atoms, 24 k-points): 14 s (bands at 11 k-points) and 21 s (with a search for the band edges over many further k-points) on 16 vCPUs (AMD EPYC).", "Together these used 17 vCPU-minutes."]}}